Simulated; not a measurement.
{"formula": "MnGe2Te2F2", "space_group": "P-4m2", "property": "magnetic ground state among collinear orders", "method": {"name": "r²SCAN", "program": "dft", "known_error": "On insulators without a U in our tests, it told rightly whether a magnet has a net moment or is an antiferromagnet in 124 of 135, missed measured ordered moments by 0.4 μB on average, and gave an order to 9 of 22 that really have none. Its competing phases and elements may have used one too. Put on one zero, their energies agreed within 0.13 meV per atom in nine of ten, but about one magnetic run in fifty ended in another state."}, "notes": ["The moments are spins alone, and a site's is that within a sphere whose radius is about 0.4 of its atom's shortest bond.", "The values with spin–orbit coupling rest on a further run, with no atom moved and the spins started along c. All the others leave it out."], "caution": "Some of these results are doubtful; see the notes after them.", "structure": {"cell": {"a": 3.936, "c": 9.434}, "sites": [["Mn", "1a", 0, 0, 0], ["Ge", "2g", 0, 0.5, 0.3561], ["Te", "2g", 0, 0.5, 0.8032], ["F", "1c", 0.5, 0.5, 0.5], ["F", "1d", 0, 0, 0.5]], "relaxed_in": "r²SCAN", "starting_structure": "a calculated one from the Open Quantum Materials Database"}, "values": {"magnetic_order": "antiferromagnetic", "kind_of_order_is_decided_in_this_method": true, "net_moment_μB_per_formula_unit": 0.0, "site_moments_μB": {"Mn": [4.25, -4.25]}, "with_spin_orbit": {"sizes_of_spin_moments_μB": {"Mn": 4.25}}, "without_it_on_the_same_k_points": {"sizes_of_spin_moments_μB": {"Mn": 4.25}}, "list_of_orders": [{"order": "the ground state's order (spins opposed in all of the Mn–Mn pairs at 3.95 Å and all at 9.48 Å)", "energy_meV_per_magnetic_atom": -99}, {"order": "spins opposed in all of the Mn–Mn pairs at 3.95 Å and none at 9.48 Å", "energy_meV_per_magnetic_atom": -97}, {"order": "spins opposed in half of the Mn–Mn pairs at 3.95 Å and all at 9.48 Å", "energy_meV_per_magnetic_atom": -61}, {"order": "spins opposed in half of the Mn–Mn pairs at 3.95 Å and none at 9.48 Å", "energy_meV_per_magnetic_atom": -61}, {"order": "parallel spins", "energy_meV_per_magnetic_atom": 0}]}, "ground_state": {"method": "r²SCAN", "program": "dft", "energy_above_hull_meV_per_atom": 435}, "notes_on_the_results": {"notes": ["By their coarse meshes of k-points, the list's energies can be several meV off.", "Spins are opposed in all of the Mn–Mn pairs at 3.94 Å and in none at 5.57 Å. The spins form alternating (111) layers, 2.7 Å apart.", "This is the lowest state found from six collinear starts. The list's distances and energies, per Mn, are from rougher runs with fewer k-points, on the structure relaxed from parallel spins. With the two compared states relaxed and with the full k-points, this state lies 103 meV per Mn below parallel spins. The list leaves out further states, from −1.5 up.", "Without a U, the gap in r²SCAN of a compound with moments on an open d shell can be several times too narrow."]}}